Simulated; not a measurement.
{"formula": "Ru2GaGe", "space_group": "P4/mmm", "property": "electric field gradients and quadrupole couplings", "method": {"name": "r²SCAN", "program": "dft", "known_error": "In our tests on 74 crystals, 83 quadrupole couplings of various elements lay typically 10% from the measured ones, and within 25% four times in five, though small ones can be far off."}, "notes": ["The gradients are for atoms at rest. Vzz is the tensor's principal value of largest size. A coupling is the size of eQVzz/h, for the isotope's tabulated quadrupole moment Q (Stone, IAEA, INDC(NDS)-0833, 2021)."], "caution": "Some of these results are doubtful; see the notes after them.", "values": {"sites": {"Ru": {"Vzz_1e21_V_per_m2": -0.18, "asymmetry": 0.0, "isotope": "101Ru", "quadrupole_coupling_size_MHz": 1.98, "highest_NQR_line_MHz": 0.595}, "Ga": {"Vzz_1e21_V_per_m2": 0.96, "asymmetry": 0.0, "Vzz_axis": "along c", "isotope": "69Ga", "quadrupole_coupling_size_MHz": 3.96, "highest_NQR_line_MHz": 1.98}, "Ge": {"Vzz_1e21_V_per_m2": -0.9, "asymmetry": 0.0, "isotope": "73Ge", "quadrupole_coupling_size_MHz": 4.28, "highest_NQR_line_MHz": 0.713}}}, "structure": {"cell": {"a": 2.999, "c": 6.01}, "sites": [["Ru", "2g", 0, 0, 0.256], ["Ga", "1c", 0.5, 0.5, 0], ["Ge", "1d", 0.5, 0.5, 0.5]], "relaxed_in": "r²SCAN", "starting_structure": "a calculated one from the Open Quantum Materials Database"}, "ground_state": {"method": "r²SCAN", "program": "dft", "energy_above_hull_meV_per_atom": 3, "magnetic_order": "none"}, "notes_on_the_results": {"notes": ["By Löwdin's projections, Ga's p orbital along the axis of Vzz holds 0.71 electrons, and the two across it 0.73 each on average. These counts move charge from anions to cations, so they compare only between sites with like neighbours, and to about 0.03 electron. In our tests an imbalance of under 0.2 electron followed the gradient poorly.", "At Ru and Ge, a coarser mesh of k-points may change the gradient by up to a quarter, or by 0.04 × 10²¹ V/m² where it is small."]}, "run_times": {"this_property": ["r²SCAN single point with electric field gradients (4 atoms, 17,576 k-points): 18 s on 16 vCPUs (AMD EPYC).", "r²SCAN single point with electric field gradients (4 atoms, 7,056 k-points): 29 s on 4 vCPUs (AMD EPYC).", "r²SCAN single point (4 atoms, 3,872 k-points): 20 s on 4 vCPUs (AMD EPYC).", "Together these used 8.1 vCPU-minutes."]}}